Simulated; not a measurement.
{"formula": "Sr2YCu2FeO7", "space_group": "Ima2", "property": "magnetic ground state among collinear orders", "method": {"name": "r²SCAN+U (U = 2.5 eV on Fe)", "program": "dft", "known_error": "On oxides and halides with a U in our tests, it told rightly whether a magnet has a net moment or is an antiferromagnet in 158 of 184, missed measured ordered moments by 0.3 μB on average, and gave an order to 10 of 11 that really have none. Its competing phases and elements may have used any of our builds. Put on one zero, their energies agreed within 0.13 meV per atom in nine of ten, but about one magnetic run in fifty ended in another state."}, "notes": ["The moments are spins alone, and a site's is that within a sphere whose radius is about 0.4 of its atom's shortest bond.", "A label such as O4 counts that element's sites, in the structure's order.", "r²SCAN binds monovalent Cu in oxides too weakly against divalent Cu and the metal, by about 0.1 eV for each Cu atom in our test against measurement. So it makes Cu₂O unstable against CuO and Cu, though the real one is stable."], "caution": "Some of these results are doubtful; see the notes after them.", "structure": {"cell": {"a": 22.99, "b": 5.452, "c": 5.377}, "sites": [["Sr", "8c", 0.1499, 0.0134, 0], ["Y", "4a", 0, 0, 0.0032], ["Cu", "8c", 0.0713, 0.5004, 0.0035], ["Fe", "4b", 0.25, 0.5669, 0.9555], ["O", "4b", 0.25, 0.6138, 0.6028], ["O", "8c", 0.0615, 0.2471, 0.251], ["O", "8c", 0.0644, 0.748, 0.2558], ["O", "8c", 0.1743, 0.0394, 0.5213]], "relaxed_in": "r²SCAN+U (U = 2.5 eV on Fe)", "starting_structure": "a calculated one from the Materials Project"}, "values": {"magnetic_order": "antiferromagnetic", "kind_of_order_is_decided_in_this_method": true, "net_moment_μB_per_formula_unit": 0.0, "site_moments_μB": {"Cu": [0.51, -0.51], "Fe": [3.69, -3.69], "O4": [0.17, -0.17]}, "list_of_orders": [{"order": "the ground state's order (spins opposed in all of the Fe–Fe pairs at 3.34 Å, all at 4.38 Å and all at 11.56 Å)", "energy_meV_per_magnetic_atom": -81}, {"order": "spins opposed in all of the Fe–Fe pairs at 3.34 Å, all at 4.38 Å and none at 11.56 Å", "energy_meV_per_magnetic_atom": -75}, {"order": "spins opposed in all of the Fe–Fe pairs at 3.34 Å, none at 4.38 Å and half at 11.56 Å", "energy_meV_per_magnetic_atom": -45}, {"order": "parallel spins on Fe with Cu opposed", "energy_meV_per_magnetic_atom": -44}, {"order": "parallel spins (0.1 μB on Cu)", "energy_meV_per_magnetic_atom": 0}]}, "ground_state": {"method": "r²SCAN+U", "program": "dft", "energy_above_hull_meV_per_atom": 7}, "notes_on_the_results": {"notes": ["By their coarse meshes of k-points, the list's energies can be several meV off.", "Learned potentials relaxed some other structures of this formula and put them higher, and DFT didn't calculate them, so one may still be lower.", "Spins are opposed in all of the Cu–Cu pairs at 3.28 Å and in all of the Fe–Fe pairs at 3.35 Å. The pairs that O bridges at over 140° are Cu–O–Cu at 3.83 Å (167 to 170°), all opposed; and Cu–O–Fe at 4.13 Å (153°), all parallel.", "This is the lowest state found from 22 collinear starts. The list's distances and energies, per Cu or Fe atom, are from rougher runs with fewer k-points, on the structure relaxed from parallel spins. With the two compared states relaxed and with the full k-points, this state lies 40 meV per Cu or Fe atom below the state whose large Fe spins are parallel. The list leaves out further states, from −73 up. In the list, the states at −45 and 0 are metals.", "The crystal has moments on Cu, which has no U, and in our tests on such compounds the gap in r²SCAN+U was typically a third of HSE06's."]}}